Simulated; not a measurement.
{"formula": "SrAg2Zn2", "space_group": "I4/mmm", "property": "plasma frequency and Fermi velocity", "method": {"name": "r²SCAN", "program": "The DFT code and BoltzTraP2 26.3.1", "known_error": "In our tests on 28 metals, its plasma frequencies missed the measured ones by 13% in the median and were mostly too high, most of all in the magnets Fe and FeSn, at 1.7 and 2.6 times the measured."}, "notes": ["BoltzTraP2 interpolated the bands from 1183 irreducible k-points. The sums over the Fermi surface are at 300 K, without spin–orbit coupling. The plasma frequency is Drude's, unscreened. All electrons are taken to have one mean free path λ, which isn't calculated. Correlations that make electrons heavier are left out."], "caution": "The crystal's structure or ground state is in some doubt; see the notes after the results.", "values": {"plasma_frequency_eV": 6.07, "rms_fermi_velocity_1e5_m_per_s": 8.2, "resistivity_times_mean_free_path_1e-16_ohm_m2": 12.0, "lowest_plasma_frequency_eV": 4.85, "highest_plasma_frequency_eV": 6.6, "resistivity_times_mean_free_path_along_best_axis_1e-16_ohm_m2": 10.4, "resistivity_times_mean_free_path_along_worst_axis_1e-16_ohm_m2": 17.6}, "structure": {"cell": {"a": 4.511, "c": 10.797}, "sites": [["Sr", "2a", 0, 0, 0], ["Ag", "4e", 0, 0, 0.3731], ["Zn", "4d", 0, 0.5, 0.25]], "relaxed_in": "r²SCAN", "starting_structure": "a calculated one from the Alexandria database"}, "ground_state": {"method": "r²SCAN", "program": "dft", "energy_above_hull_meV_per_atom": 63, "magnetic_order": "none"}, "notes_on_the_results": {"notes": ["The plasma frequency is 6.60 eV in the ab plane and 4.85 along c, with a root mean square of 6.07. On their own k-mesh, these sums have 0.46 states per eV and atom at the Fermi level.", "The resistivity times λ is 10.4 × 10⁻¹⁶ Ω m² in the ab plane and 17.6 along c, with a harmonic mean of 12.0.", "The remaining notes are on the crystal's structure and ground state.", "Another structure of this formula, one from Alexandria in space group P4/nmm, lies 21 meV per atom below the crystal."]}, "run_times": {"this_property": ["r²SCAN single point with band energies, 6 runs (5 atoms, 400 k-points): from 10 s (bands at 66 k-points) to 22 s (bands at 320 k-points) on 4 vCPUs, summing to 1.7 min.", "r²SCAN single point with band energies (5 atoms, 400 k-points, bands at 1,183 k-points): 13 s on 16 vCPUs (AMD EPYC).", "BoltzTraP2, band interpolation and Boltzmann transport, 4 runs (5 atoms, 5 bands): from 10 s (180 irreducible k-points) to 16 s (1,183 irreducible k-points) on 4 vCPUs (Intel Xeon), summing to 49 s.", "Together these used 14 vCPU-minutes."]}}